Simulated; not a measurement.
{"formula": "K2Na2HgP2", "space_group": "R-3m", "property": "orbital make-up of the electronic states", "method": {"name": "r²SCAN+rVV10, with Löwdin's projections of the states", "program": "our DFT code", "known_error": "In our tests on 61 crystals, our DFT code and VASP agreed within 0.05 eV on a centre and 1 point on a share nine times in ten, but another choice of orbitals often changes a share by 10 to 60% of itself, and typically moves a centre by 0.1 eV, or by 0.3 for an early metal's d and 0.7 for a metal's p."}, "notes": ["Our DFT code projects the states on free atoms' orbitals, made orthogonal by Löwdin's method, and our own script averages over energy, so counts and shares are approximate.", "A shell's centre is the mean energy of the middle 80% of its filled states, over all its element's atoms, and its marks are the means around their 10% and 90% points. Its count includes its share of the bonds, so a formally empty shell has one too.", "Energies are from the valence-band top, and states are counted down to −17 eV. A shell may have gaps between its marks, so its centre is a mean and needn't be a level. Weight in a distant band can pull a mark far out, and the centre too.", "The shares of the highest filled and the lowest empty state are means over any states that are degenerate with them. Those within 0.3 eV can differ, since a flatter band nearby can outweigh that state.", "These states are calculated without spin–orbit coupling, which would split Hg 5d.", "The remaining notes are on the crystal's structure and ground state.", "The gap in r²SCAN+rVV10 is typically 20 to 30% too narrow, by our tests."], "caution": "Some of these results are doubtful; see the notes after them.", "values": {"filled_shells": {"K 3p": {"electrons_per_atom": 6.0, "centre_eV": -14.23, "lower_mark_eV": -14.4, "upper_mark_eV": -14.1}, "Hg 5d": {"electrons_per_atom": 9.9, "centre_eV": -7.09, "lower_mark_eV": -8.0, "upper_mark_eV": -6.8}, "P 3p": {"electrons_per_atom": 4.6, "centre_eV": -1.08, "lower_mark_eV": -3.3, "upper_mark_eV": -0.2}}, "shares_within_0.3_eV_of_the_valence_band_top_percent": {"P 3p": 92, "Hg 5d": 3, "the rest": 5}, "shares_within_0.3_eV_of_the_conduction_band_bottom_percent": {"P 3p": 12, "the rest": 88}, "shares_of_the_highest_filled_state_percent": {"P 3p": 93, "Hg 5d": 3, "the rest": 4}, "shares_of_the_lowest_empty_state_percent": {"P 3p": 6, "Hg 5d": 3, "the rest": 90}}, "structure": {"cell": {"a": 5.176, "c": 27.637}, "sites": [["K", "6c", 0, 0, 0.2051], ["Na", "6c", 0, 0, 0.3926], ["Hg", "3a", 0, 0, 0], ["P", "6c", 0, 0, 0.086]], "relaxed_in": "r²SCAN+rVV10", "starting_structure": "a calculated one, made by putting other elements into a structure from the Materials Project or the Crystallography Open Database and relaxing it with the learned potential PET-OMat"}, "ground_state": {"method": "r²SCAN+rVV10", "program": "our DFT code", "energy_above_hull_meV_per_atom": 26, "magnetic_order": "none"}, "notes_on_the_results": {"notes": ["The highest energy at which K 3p holds most of the states is −14.07 eV, and the next band begins 3.65 eV above that.", "The rest of the states lies in shells that aren't named, such as most elements' outer s, or in no orbital, as between the atoms. At the conduction-band bottom it is so large that the named shells are a poor description. Most metals' empty p shells aren't projected on, so their neighbours' counts and shares take in part of that weight."]}, "run_times": {"this_property": ["Our DFT code, r²SCAN+rVV10 single point with density of states (7 atoms, 6×6×6 k-mesh, 13×13×13 k-mesh for the density of states): 23 s on 16 vCPUs (Intel Xeon)."]}}